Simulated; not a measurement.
{"formula": "CdGeAsP", "space_group": "Cc", "property": "electronic permittivity and Born charges", "method": {"name": "HSE06 perturbation theory, with the ions held, on the structure from r²SCAN", "program": "dft", "known_error": "In our tests of HSE06 on 19 crystals without moments, the electronic permittivity was typically 2% from the measured one, and at worst 35% too low."}, "notes": ["Those differ slightly, which adds to the error of any difference between the runs, and can by itself fail a check.", "The structure's stability wasn't tested in HSE06."], "caution": "Some of these results are doubtful; see the notes after them.", "structure": {"cell": {"a": 8.302, "b": 8.304, "c": 6.871, "beta": 126.49}, "sites": [["Cd", "4a", 0, 0.1343, 0], ["Ge", "4a", 0.0128, 0.3795, 0.5005], ["As", "4a", 0.1481, 0.1378, 0.7493], ["P", "4a", 0.1182, 0.3931, 0.2513]], "relaxed_in": "r²SCAN", "starting_structure": "a calculated one from the Open Quantum Materials Database"}, "values": {"electronic_permittivity": null, "refractive_index": null, "principal_refractive_indices": null, "birefringence": null, "reflectance_below_the_gap": null, "electronic_polarisability_Å3_per_formula_unit": null, "electronic_permittivity_tensor": null, "born_charges_e": null}, "ground_state": {"method": "r²SCAN", "program": "dft", "energy_above_hull_meV_per_atom": 3, "magnetic_order": "none"}, "notes_on_the_results": {"notes": ["The numbers that follow are only as calculated, and are too unsure to count as results. The response to a field didn't converge with the k-points of our usual mesh, and no finer one was run.", "Electronic permittivity ε∞, with the ions held: 10.15 along b, and from 10.11 to 10.63 in the plane of a and c, with a mean of 10.30. Well below the gap and above the vibrations, the mean gives a refractive index of 3.209, and the birefringence is 0.080.", "Born charges in e, as means over directions: Cd +2.10 (principal values +1.77, +2.26 and +2.28), Ge +2.12, As −1.87 (principal values −2.01, −1.96 and −1.64), P −2.35.", "Where the gap without exact exchange is narrow or closed, as it is here, HSE06's electronic permittivity can be far off.", "The remaining notes are on the crystal's structure and ground state.", "At its size, the gap in r²SCAN is typically 20 to 40% too narrow, by our tests, and can be under half the real one."]}, "run_times": {"this_property": ["HSE06 single point (8 atoms, 48 k-points): 32 s on 16 vCPUs (AMD EPYC).", "HSE06 DFPT permittivity and Born charges with their ground state (8 atoms, 48 k-points): 19 min on 16 vCPUs (AMD EPYC).", "r²SCAN DFPT permittivity and Born charges with their ground state (8 atoms, 48 k-points): 67 s on 16 vCPUs (AMD EPYC).", "r²SCAN DFPT permittivity and Born charges with their ground state (8 atoms, 200 k-points, further k-points of its own for the field's response): 3.7 min on 16 vCPUs (AMD EPYC).", "Together these used 6.6 vCPU-hours."]}}